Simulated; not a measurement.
{"formula": "LiSb2F7", "space_group": "Pnma", "property": "refractive index and optical absorption", "method": {"name": "r²SCAN+rVV10 by independent particles, moved to HSE06's gap, without excitons, local fields, phonons or spin–orbit coupling", "program": "dft", "known_error": "In our tests on 54 crystals with direct gaps over 1.2 eV, it missed the refractive index measured below the gap by 3% on average, while Abbe numbers were about a quarter too high, and absorption near the edge was often only half the measured."}, "notes": ["Local fields would lower the index and the absorption most for light polarised perpendicular to its layers. In our tests on four layered semiconductors, that index less the one within the layers was 0.2 to 0.6 too high, so a large birefringence may be half the real one, and a small one many times too small or of the wrong sign. If p, d or f levels of Sb form a band edge, spin–orbit coupling mixes them, which can shrink the spread between polarisations.", "The onsets rest on HSE06's gap, which is too narrow in such halides, and leave out excitons, which lower a real edge and so take back part of that error. In our tests on five, that gap lay from 1.5 eV under the measured edge of absorption to 0.3 above it.", "The remaining notes are on the crystal's structure and ground state.", "The gap of a halide in r²SCAN+rVV10 is typically 25 to 35% too narrow, by our tests."], "caution": "Some of these results are doubtful; see the notes after them.", "values": {"refractive_index_at_long_wavelengths": 1.66, "electronic_permittivity": 2.75, "refractive_index_at_589_nm": 1.68, "refractive_index_at_589_nm_by_polarisation": {"along a": 1.69, "along b": 1.73, "along c": 1.63}, "birefringence_at_long_wavelengths": 0.092, "birefringence_at_589_nm": 0.104, "abbe_number": 37, "onset_of_direct_absorption_at_1_per_μm_eV": 5.98, "onset_above_band_gap_eV": 0.05, "onset_of_direct_absorption_at_10_per_μm_eV": 6.26, "direct_absorption_at_589_nm_per_μm": 0, "efficiency_of_an_ideal_solar_cell_0.5_μm_thick_by_direct_absorption_percent": 0.0}, "structure": {"cell": {"a": 8.516, "b": 14.351, "c": 4.631}, "sites": [["Li", "4c", 0.0821, 0.25, 0.1449], ["Sb", "8d", 0.1086, 0.5992, 0.2864], ["F", "4c", 0.4087, 0.25, 0.6259], ["F", "8d", -0.0058, 0.6567, 0.6022], ["F", "8d", 0.1495, -0.0019, 0.5974], ["F", "8d", 0.1978, 0.153, 0.9432]], "relaxed_in": "r²SCAN+rVV10", "starting_structure": "a calculated one from the Materials Project"}, "ground_state": {"method": "r²SCAN+rVV10", "program": "dft", "energy_above_hull_meV_per_atom": 0, "magnetic_order": "none"}, "notes_on_the_results": {"notes": ["Every transition is moved up by 0.83 eV, which makes the least direct gap 5.98 eV, as in HSE06. The band gap in HSE06 is 5.93 eV, and without phonons nothing is absorbed between the two.", "The transition across r²SCAN+rVV10's least direct gap, at Γ, is allowed: its Kane energy 2|p|²/m is 4.58 eV, as a mean over polarisations (0.00 along a, 14 along b and 0.00 along c).", "Some polarisation reaches 1 per μm at 5.98 eV, and at 6.39 eV all of them do, a spread of 0.42 eV. By axis, it is first reached at 6.31 eV along a, 5.98 eV along b and 6.39 eV along c.", "Up to 13 eV, the mean ε₂, smoothed by 0.1 eV, has peaks of 4.0 at 6.7 eV, 3.6 at 7.2 eV and 3.1 at 9.0 eV.", "Spin–orbit coupling, which is left out, narrows the least direct gap by 0.05 eV, and may move the onsets by as much.", "The remaining notes are on the crystal's structure and ground state.", "Learned potentials relaxed some other structures of this formula and put them higher, and DFT didn't calculate them, so one may still be lower."]}, "run_times": {"this_property": ["HSE06 single point with band energies (40 atoms, 18 k-points, bands at 7 k-points): 33 s on 32 vCPUs (AMD EPYC).", "r²SCAN+rVV10 single point with independent-particle optics (40 atoms, 30 k-points, 285 bands, k·p interpolation between the k-points): 68 s on 16 vCPUs (AMD EPYC).", "r²SCAN+rVV10 single point with independent-particle optics (40 atoms, 30 k-points, 1 k-point for the optics, 76 empty bands): 28 s on 16 vCPUs (AMD EPYC).", "Together these used 43 vCPU-minutes."]}}